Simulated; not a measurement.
{"formula": "RhCu5Al6", "space_group": "Cmmm", "property": "plasma frequency and Fermi velocity", "method": {"name": "r²SCAN", "program": "The DFT code and BoltzTraP2 26.3.1", "known_error": "In our tests on 28 metals, its plasma frequencies missed the measured ones by 13% in the median and were mostly too high, most of all in the magnets Fe and FeSn, at 1.7 and 2.6 times the measured."}, "notes": ["BoltzTraP2 interpolated the bands from 1530 irreducible k-points. The sums over the Fermi surface are at 300 K, without spin–orbit coupling. The plasma frequency is Drude's, unscreened. All electrons are taken to have one mean free path λ, which isn't calculated. Correlations that make electrons heavier are left out."], "structure": {"cell": {"a": 4.184, "b": 12.553, "c": 5.917}, "sites": [["Rh", "2a", 0, 0, 0], ["Cu", "2d", 0, 0, 0.5], ["Cu", "4i", 0, 0.3361, 0], ["Cu", "4j", 0, 0.3298, 0.5], ["Al", "4l", 0, 0.5, 0.2547], ["Al", "8n", 0, 0.1671, 0.2478]], "relaxed_in": "r²SCAN", "starting_structure": "a calculated one from the Alexandria database"}, "values": {"plasma_frequency_eV": 5.07, "rms_fermi_velocity_1e5_m_per_s": 8.28, "resistivity_times_mean_free_path_1e-16_ohm_m2": 17.1, "lowest_plasma_frequency_eV": 4.64, "highest_plasma_frequency_eV": 5.71, "resistivity_times_mean_free_path_along_best_axis_1e-16_ohm_m2": 13.7, "resistivity_times_mean_free_path_along_worst_axis_1e-16_ohm_m2": 19.7}, "ground_state": {"method": "r²SCAN", "program": "dft", "energy_above_hull_meV_per_atom": 18, "magnetic_order": "none"}, "notes_on_the_results": {"notes": ["The plasma frequency is 5.71 eV along a, 4.79 along b and 4.64 along c, with a root mean square of 5.07. On their own k-mesh, these sums have 0.19 states per eV and atom at the Fermi level.", "The resistivity times λ is 13.7 × 10⁻¹⁶ Ω m² along a, 19.2 along b and 19.7 along c, with a harmonic mean of 17.1."]}, "run_times": {"this_property": ["r²SCAN single point with band energies, 8 runs (12 atoms, 320 k-points): from 9 s (bands at 228 k-points) to 22 s (bands at 765 k-points) on 16 vCPUs, summing to 2.1 min.", "BoltzTraP2, band interpolation and Boltzmann transport, 4 runs (12 atoms, 5 bands): from 8 s (228 irreducible k-points) to 20 s (1,530 irreducible k-points) on 4 vCPUs (AMD EPYC), summing to 48 s.", "Together these used 37 vCPU-minutes."]}}